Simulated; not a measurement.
{"formula": "AgAuBr2F3", "space_group": "P-1", "property": "orbital make-up of the electronic states", "method": {"name": "r²SCAN, with Löwdin's projections of the states", "program": "our DFT code", "known_error": "In our tests on 61 crystals, our DFT code and VASP agreed within 0.05 eV on a centre and 1 point on a share nine times in ten, but another choice of orbitals often changes a share by 10 to 60% of itself, and typically moves a centre by 0.1 eV, or by 0.3 for an early metal's d and 0.7 for a metal's p."}, "notes": ["Our DFT code projects the states on free atoms' orbitals, made orthogonal by Löwdin's method, and our own script averages over energy, so counts and shares are approximate.", "A shell's centre is the mean energy of the middle 80% of its filled states, over all its element's atoms, and its marks are the means around their 10% and 90% points. Its count includes its share of the bonds, so a formally empty shell has one too.", "What a shell has below the lowest energy that is counted, as in the 2s bands of N, O and F, is left out, so its count can be short.", "Energies are from the valence-band top, and states are counted down to −12 eV. A shell may have gaps between its marks, so its centre is a mean and needn't be a level. Weight in a distant band can pull a mark far out, and the centre too.", "The shares of the highest filled and the lowest empty state are means over any states that are degenerate with them. Those within 0.3 eV can differ, since a flatter band nearby can outweigh that state.", "The rest of the states lies in shells that aren't named, such as most elements' outer s, or in no orbital, as between the atoms. Most metals' empty p shells aren't projected on, so their neighbours' counts and shares take in part of that weight.", "These states are calculated without spin–orbit coupling, which would split Au 5d and Br 4p.", "The remaining notes are on the crystal's structure and ground state.", "r²SCAN can choose the wrong magnetic order, or give one to a crystal that really has none."], "caution": "The crystal's structure or ground state is in some doubt; see the notes after the results.", "values": {"filled_shells": {"Ag 4d": {"electrons_per_atom": 9.4, "centre_eV": -2.68, "lower_mark_eV": -4.7, "upper_mark_eV": -0.9}, "Au 5d": {"electrons_per_atom": 8.9, "centre_eV": -3.76, "lower_mark_eV": -6.0, "upper_mark_eV": -1.1}, "Br 4p": {"electrons_per_atom": 5.2, "centre_eV": -2.08, "lower_mark_eV": -5.0, "upper_mark_eV": -0.5}, "F 2p": {"electrons_per_atom": 5.6, "centre_eV": -3.18, "lower_mark_eV": -5.7, "upper_mark_eV": -1.2}}, "shares_within_0.3_eV_of_the_valence_band_top_percent": {"Br 4p": 56, "Ag 4d": 24, "F 2p": 9, "Au 5d": 8, "the rest": 3}, "shares_within_0.3_eV_of_the_conduction_band_bottom_percent": {"Ag 4d": 39, "Br 4p": 35, "F 2p": 19, "Au 5d": 4, "the rest": 3}, "shares_of_the_highest_filled_state_percent": {"Br 4p": 46, "Ag 4d": 31, "F 2p": 16, "Au 5d": 5, "the rest": 3}, "shares_of_the_lowest_empty_state_percent": {"Ag 4d": 43, "Br 4p": 34, "F 2p": 17, "Au 5d": 3, "the rest": 3}}, "structure": {"cell": {"a": 4.19, "b": 6.341, "c": 5.897, "alpha": 87.77, "beta": 75.61, "gamma": 84.41}, "sites": [["Ag", "1a", 0, 0, 0], ["Au", "1g", 0, 0.5, 0.5], ["Br", "2i", 0.2693, 0.7862, 0.6204], ["F", "1d", 0.5, 0, 0], ["F", "2i", -0.0246, 0.6617, 0.2172]], "relaxed_in": "r²SCAN", "starting_structure": "a calculated one, made by putting other elements into a structure from the Materials Project or the Crystallography Open Database and relaxing it with the learned potential PET-OMat"}, "ground_state": {"method": "r²SCAN", "program": "our DFT code", "energy_above_hull_meV_per_atom": 50, "magnetic_order": "antiferromagnetic"}, "notes_on_the_results": {"notes": ["The remaining notes are on the crystal's structure and ground state.", "In r²SCAN, a gap as narrow as this crystal's is often half the real one, or less."]}, "run_times": {"this_property": ["Our DFT code, r²SCAN single point with density of states (14 atoms, 100 k-points, 630-point k-mesh for the density of states, spin-polarised): 71 s on 16 vCPUs (Intel Xeon)."]}}